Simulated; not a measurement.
{"formula": "PbNbVO6", "space_group": "P3", "property": "effective masses", "method": {"name": "r²SCAN without spin–orbit coupling or phonons, as the bare bands' conductivity masses, averaged over each edge's carriers at 300 K", "program": "The DFT code and BoltzTraP2 26.3.1"}, "notes": ["A carrier's mass is the harmonic mean over directions.", "The distance to the next band is the least at one k-point, among the states within 0.1 eV of the edge.", "Spin–orbit coupling on its heavy atoms can change the masses markedly.", "The remaining notes are on the crystal's structure and ground state.", "In our tests on thirteen oxides of pentavalent V, the gap in r²SCAN was from 13% narrower than the measured one to 30% wider, and more often wider."], "caution": "Some of these results are doubtful; see the notes after them.", "structure": {"cell": {"a": 5.177, "c": 5.33}, "sites": [["Pb", "1a", 0, 0, 0], ["Nb", "1b", "1/3", "2/3", 0.4365], ["V", "1c", "2/3", "1/3", 0.5417], ["O", "3d", 0.3804, 0.0147, 0.2839], ["O", "3d", 0.4004, 0.3897, 0.6911]], "relaxed_in": "r²SCAN", "starting_structure": "a calculated one from the Alexandria database"}, "values": {"electron_mass_mₑ": 3.3, "electron_masses_by_direction_mₑ": {"in the ab plane": 3.0, "along c": 3.9}, "electron_density_of_states_mass_mₑ": 8.7, "effective_density_of_conduction_states_at_300_K_per_cm3": 6.4e+20, "conduction_bottom_at": "L", "distance_to_the_next_conduction_band_eV": 0.05, "hole_mass_mₑ": 1.1, "hole_masses_by_direction_mₑ": {"in the ab plane": 1.2, "along c": 1.0}, "hole_density_of_states_mass_mₑ": 1.1, "effective_density_of_valence_states_at_300_K_per_cm3": 2.9e+19, "valence_top_at": "A", "distance_to_the_next_valence_band_eV": 1.28}, "ground_state": {"method": "r²SCAN", "program": "dft", "energy_above_hull_meV_per_atom": 41, "magnetic_order": "none"}, "notes_on_the_results": {"on_the_method": {"known_error": "We have no test on bands as narrow as its electrons', whose masses depend strongly on the functional, and whose real carriers often hop as small polarons, while in our tests the holes' masses of nine semiconductors were 13% off HSE06's."}}, "run_times": {"this_property": ["r²SCAN single point with band energies, 2 runs (9 atoms, 81 k-points): 15 s (bands at 182 k-points) and 26 s (bands at 90 k-points) on 4 vCPUs.", "r²SCAN single point with band energies, 3 runs (9 atoms, 81 k-points): from 7 s to 15 s (both of those: bands at 320 k-points) on 16 vCPUs, summing to 36 s.", "BoltzTraP2, band interpolation and Boltzmann transport (9 atoms, 4 bands, 532 irreducible k-points): 9 s on 4 vCPUs (AMD EPYC).", "Together these used 13 vCPU-minutes."]}}